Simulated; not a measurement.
{"formula": "Ga2AsP", "space_group": "R3m", "property": "point defect", "of": {"defect": "interstitial As"}, "method": {"name": "HSE06 supercell at one k-point, with the atoms held where r²SCAN left them after a search in PBEsol, and corrected for its size", "program": "VASP 6.6.1, with our DFT code for the band gap and the permittivities, and pydefect 0.10.1 for the correction", "known_error": "This sort of defect wasn't checked systematically, but donors' levels deeper than 0.1 eV were 0.3 eV from measured ones on average, and anion vacancies' 0.5 eV."}, "notes": ["Charges from +1 to −3 were calculated, in a supercell of 48 atoms whose images lie 10.4 Å apart. There, at one mean-value k-point, away from Γ, VASP relaxed 22 defect structures with PBEsol, and then, with r²SCAN, the best at each charge that the defect held. A relaxation stops, often at its first step in the second functional, once it is predicted to gain under 4 meV more in the first or 8 meV in the second, and that gain is counted. One that runs out of steps may have up to 50 meV left. The size correction (after Kumagai and Oba) uses a static permittivity of 12.3 to 12.4 by axis.", "The remaining notes are on the crystal's structure and ground state.", "The gap in r²SCAN is typically 20 to 30% too narrow, by our tests."], "caution": "Some of these results are doubtful; see the notes after them.", "values": {"host_band_gap_eV": 1.85, "stable_charges": [1, 0, -1], "transition_levels": [{"charges": "+1/0", "above_valence_band_eV": 0.97, "below_conduction_band_eV": 0.88}, {"charges": "0/-1", "above_valence_band_eV": 1.08, "below_conduction_band_eV": 0.78}]}, "structure": {"cell": {"a": 3.93, "c": 19.261}, "sites": [["Ga", "3a", 0, 0, 0], ["Ga", "3a", 0, 0, 0.4952], ["As", "3a", 0, 0, 0.6224], ["P", "3a", 0, 0, 0.1226]], "relaxed_in": "r²SCAN", "starting_structure": "a calculated one from the Materials Project"}, "ground_state": {"method": "r²SCAN", "program": "our DFT code", "energy_above_hull_meV_per_atom": 10, "magnetic_order": "none"}, "notes_on_the_results": {"notes": ["VASP then ran HSE06 on three of the defect's structures and on the perfect cell, with the atoms held. Those are the states that were stable in r²SCAN or might become so, and the hybrid hasn't tested any other charge. The valence-band top is the perfect cell's highest level, moved by r²SCAN's step from its k-point to the true top, and the gap of 1.9 eV is HSE06's by our DFT code.", "As the Fermi level rises through the gap, the defect's charge goes from +1 to 0, then −1. (+1/0) lies 0.97 eV above the valence-band top and 0.88 eV below the conduction-band bottom. (0/−1) lies 1.08 eV above the valence-band top and 0.78 eV below the conduction-band bottom.", "Counting from the valence-band top, the study from r²SCAN's energies, in the same gap, has (+1/0) at 0.84 eV; (0/−1) at 1.02 eV.", "At a charge of −1, it has 1 P at 2.32 Å and 3 Ga at 2.34 to 2.53 Å, and one P atom has moved 1.3 Å away from it. At a charge of 0, with one unpaired electron and 51% of the atoms' spin on one P, it has 1 P at 2.23 Å and 3 Ga at 2.39 to 2.53 Å, and one P atom has moved 1.4 Å away from it. At a charge of +1, it has 1 P at 2.29 Å and 3 Ga at 2.41 to 2.46 Å, and one P atom has moved 2.0 Å away from it.", "Each charge's spin was chosen in PBEsol, at a k-point that splits degenerate levels, so a higher one may be the true one. Only its likeliest places were calculated, so a lower one may have been missed. At a charge of +1 it has pushed one P so far that it may have taken that atom's site, and left that atom as the interstitial. The two may then cost less apart. Only the nearest neighbours are listed, so longer bonds may be left out.", "The charge 0 is stable by only 0.06 eV, which is within this method's error, so it may not be stable at all.", "The remaining notes are on the crystal's structure and ground state.", "Another structure of this formula, one from Alexandria in space group I-42d, lies 6 meV per atom below the crystal."]}, "run_times": {"this_property": ["Our DFT code, r²SCAN single point (4 atoms, 108 k-points): 2 s on 4 vCPUs (AMD EPYC 9R45).", "Our DFT code, HSE06 single point with band energies (4 atoms, 196 k-points, bands at 1 k-point): 16 s on 16 vCPUs (AMD EPYC).", "Our DFT code, r²SCAN single point with band energies (4 atoms, 256 k-points, bands at 4 k-points): 5 s on 4 vCPUs (Intel Xeon 6975P-C).", "Our DFT code, r²SCAN DFPT Γ-point phonons, permittivity and Born charges with their ground state (4 atoms, 256 k-points, 864-point k-mesh for the density and further k-points of its own for the field's response): 1.8 min on 4 vCPUs (AMD EPYC).", "pydefect, finite-size charge corrections, 26 runs: 2 to 3 s each on 4 vCPUs, summing to 60 s.", "Its runs, timed or not, include those on the perfect crystal, and the semilocal search for the defect's structures."]}}